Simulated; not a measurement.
{"formula": "LaAlO3", "space_group": "R-3c", "property": "a dopant's or impurity's charge states, levels and formation energy", "of": {"defect": "V on Al's site"}, "series": ["Guests on Al's site in LaAlO3 (R-3c)", "V on Al's site in different crystals"], "results": {"r²SCAN": {"method": {"name": "r²SCAN supercell at one k-point, searched from several starting structures in PBEsol, corrected for its size, and set against HSE06's band edges, with the energies of the states that are stable or nearly so from a larger supercell of 200 atoms", "program": "VASP 6.6.1 for the supercells and the alignment of the band edges, and our DFT code for the host's permittivities, gap in HSE06 and competing phases, with our own scripts for the search, the relaxations and the size correction", "known_error": "As it's run here, against 45 measured levels of 3d metals on a site (19 in Si or Ge), this method was 0.21 eV off on average, or 17% of the gap (101% at worst), and mostly too high, where guessing mid-gap is 24% off. Any that it didn't find in the gap (8) count as at its edge. That missed our pass mark, since it often mistook the change from one guest to another. As it's run here, 30 levels of 3d metals were 0.19 eV from measured ones on average, or 22% of their mean depth, and mostly too high. Any that it didn't find in the gap (1) count as at its edge. The tests of the method as it's run here weren't blind: the calculation, and our rules for which values count, were refined after results on those cases had been seen, though nothing was fitted to them. With earlier builds and no larger supercell, a blind test passed our mark on 28 levels of Ti to Cu, nearly all in tetrahedral semiconductors, whose depths were 0.18 eV from measured ones on average (21% of the mean depth), though both in gaps of over 3.5 eV were 0.8 eV too high. Formation energies were checked only for 8 interstitial 3d metals in Si, and were 0.43 eV (16%) from measured ones on average, and mostly too low.", "formation_energies": "They are VASP's, all lowered by 0.24 eV, which is our DFT code's difference from it on single points at a charge of +1, each with its own elements. That is because VASP's PAW files here are lighter."}, "values": {"host_band_gap_in_HSE06_eV": 5.32, "stable_charges": [2, 1, 0, -1], "transition_levels": [{"charges": "+2/+1", "above_valence_band_eV": 2.15, "below_conduction_band_eV": 3.17}, {"charges": "+1/0", "above_valence_band_eV": 3.03, "below_conduction_band_eV": 2.29}, {"charges": "0/-1", "above_valence_band_eV": 4.22, "below_conduction_band_eV": 1.09}], "formation_energy_with_fermi_level_at_valence_band_top_eV": {"+2": -4.89, "+1": -2.74, "0": 0.28, "-1": 4.51}, "formation_energy_with_fermi_level_in_mid_gap_eV": -0.08, "growth_for_these_energies": {"favours_the_defect": "most", "chemical_potentials_from_elements_at_0_K_eV": {"V": -0.05, "Al": -1.64}, "in_equilibrium_with": ["solid LaVO₃"]}, "unpaired_electrons": {"+2": 0, "+1": 1, "0": 2, "-1": 3}, "capture_of_a_carrier": {"charge_before": 0, "captures": "hole", "zero_phonon_line_eV": 3.03, "relaxation_energy_eV": 0.91, "mean_phonon_energy_meV": 82, "huang_rhys_factor": 11.1, "classical_barrier_to_nonradiative_capture_eV": 1.22, "emission_peak_if_radiative_eV": 2.11, "emission_width_at_300_K_eV": 0.67}}, "bader_charges": {"method": "Bader's partition of r²SCAN's density in our DFT code, on VASP's structures and spins, in units of e. They are usually much smaller than formal charges.", "by_the_cell's_charge": {"+2": {"guest": 2.37, "atom_that_it_replaces": 2.6, "nearest_neighbours": [{"element": "O", "count": 6, "mean_charge": -1.33, "in_the_perfect_crystal": -1.58}]}, "+1": {"guest": 2.19, "atom_that_it_replaces": 2.6, "nearest_neighbours": [{"element": "O", "count": 6, "mean_charge": -1.41, "in_the_perfect_crystal": -1.58}]}, "0": {"guest": 1.91, "atom_that_it_replaces": 2.6, "nearest_neighbours": [{"element": "O", "count": 6, "mean_charge": -1.47, "in_the_perfect_crystal": -1.58}]}, "−1": {"guest": 1.57, "atom_that_it_replaces": 2.6, "nearest_neighbours": [{"element": "O", "count": 6, "mean_charge": -1.5, "in_the_perfect_crystal": -1.58}]}}}, "second_code": {"method": "Our DFT code repeated the stable states in r²SCAN as single points on VASP's structures and spins, with its own PAW files and its own energies of the elements. It then searched each for a lower electronic state, with the spin free and the atoms held. The structures, the band edges, any change in a larger supercell and any hydrogen-like estimate are taken from the first calculation, so those aren't checked.", "levels_above_valence_band": {"(+2/+1)": {"VASP_eV": 2.15, "dft_eV": 2.19, "difference_as_percent_of_the_gap": 0.6}, "(+1/0)": {"VASP_eV": 3.03, "dft_eV": 3.07, "difference_as_percent_of_the_gap": 0.8}, "(0/−1)": {"VASP_eV": 4.22, "dft_eV": 4.26, "difference_as_percent_of_the_gap": 0.6}}, "formation_energy_from_the_elements_in_mid_gap": {"dft_eV": 1.51, "difference_as_percent": -13.9}, "search_by_charge": {"+2": "It found no state more than 0.05 eV lower.", "+1": "It found no state more than 0.05 eV lower.", "0": "It found no state more than 0.05 eV lower.", "−1": "It found no state more than 0.05 eV lower."}}, "g0w0": {"method": "Our DFT code ran G₀W₀ from r²SCAN, without spin–orbit coupling, on the host's own cell, with a k-mesh of 3×3×3, and on the defect's closed shells, with the supercell's 80 sites and one k-point. A closed shell's quasiparticle gives the level with the atoms held, and our own code corrects that for the cell's size, taking its charge as a point. VASP's energy of the relaxation that follows is added where an electron leaves, and subtracted where one arrives. A level that takes several electrons at once is the mean of its steps. These levels weren't converged in the cell's size or checked against measurements, and a d or f level can depend strongly on the functional from which G₀W₀ starts.", "host's_gap_eV": 5.89, "levels": {"(+2/+1)": {"r²SCAN's_level_as_percent_of_HSE06's_gap": 40, "G₀W₀'s_level_above_its_valence_band_eV": 2.1, "as_percent_of_its_gap": 36, "steps": [{"from_charge": 2, "to_charge": 1, "G₀W₀'s_level_with_the_atoms_held_eV": 2.9, "r²SCAN's_relaxation_energy_eV": 0.81, "change_in_a_larger_supercell_eV": 0.01}]}}}}, "HSE06": {"method": {"name": "HSE06 supercell at one k-point, with the atoms relaxed from where r²SCAN left them after a search in PBEsol, and corrected for its size, with r²SCAN's changes of energy in a larger supercell of 200 atoms", "program": "Our DFT code, after the semilocal runs in VASP 6.6.1, with our own scripts for the search, the relaxations and the size correction", "known_error": "As it's run here, against 45 measured levels of 3d metals on a site (19 in Si or Ge), this method was 0.18 eV off on average, or 16% of the gap (101% at worst), where guessing mid-gap is 24% off. Any that it didn't find in the gap (7) count as at its edge. That missed our pass mark, since it often mistook the change from one guest to another. As it's run here, 30 levels of 3d metals were 0.18 eV from measured ones on average, or 21% of their mean depth. Any that it didn't find in the gap (5) count as at its edge. The tests of the method as it's run here weren't blind: the calculation, and our rules for which values count, were refined after results on those cases had been seen, though nothing was fitted to them."}, "values": {"host_band_gap_eV": 5.48, "stable_charges": [2, 1, 0, -1], "transition_levels": [{"charges": "+2/+1", "above_valence_band_eV": 1.62, "below_conduction_band_eV": 3.85}, {"charges": "+1/0", "above_valence_band_eV": 2.73, "below_conduction_band_eV": 2.75}, {"charges": "0/-1", "above_valence_band_eV": 4.29, "below_conduction_band_eV": 1.19}], "capture_of_a_carrier": {"charge_before": 1, "captures": "electron", "zero_phonon_line_eV": 2.75, "relaxation_energy_eV": 1.02, "mean_phonon_energy_meV": 88, "huang_rhys_factor": 11.6, "classical_barrier_to_nonradiative_capture_eV": 0.74, "emission_peak_if_radiative_eV": 1.73, "emission_width_at_300_K_eV": 0.73}}}, "DD-RSH-CAM": {"method": {"name": "DD-RSH-CAM supercell at one k-point, with the atoms relaxed from where r²SCAN left them after a search in PBEsol, and corrected for its size, with r²SCAN's changes of energy in a larger supercell of 200 atoms", "program": "Our DFT code, after the semilocal runs in VASP 6.6.1, with our own scripts for the search, the relaxations and the size correction", "known_error": "As it's run here, against 42 measured levels of 3d metals on a site (19 in Si or Ge), this method was 0.23 eV off on average, or 19% of the gap (89% at worst), where guessing mid-gap is 24% off. Any that it didn't find in the gap (7) count as at its edge. That missed our pass mark, since it often mistook the change from one guest to another. It gave no value for 3 more. As it's run here, 27 levels of 3d metals were 0.44 eV from measured ones on average, or 51% of their mean depth. We count that as a miss. Any that it didn't find in the gap (7) count as at its edge. It gave no value for 3 more, which may be the harder ones. The tests of the method as it's run here weren't blind: the calculation, and our rules for which values count, were refined after results on those cases had been seen, though nothing was fitted to them."}, "values": {"host_band_gap_eV": 6.42, "stable_charges": [2, 1, 0, -1], "transition_levels": [{"charges": "+2/+1", "above_valence_band_eV": 1.68, "below_conduction_band_eV": 4.74}, {"charges": "+1/0", "above_valence_band_eV": 2.98, "below_conduction_band_eV": 3.44}, {"charges": "0/-1", "above_valence_band_eV": 4.99, "below_conduction_band_eV": 1.43}], "capture_of_a_carrier": {"charge_before": 1, "captures": "electron", "zero_phonon_line_eV": 3.44, "relaxation_energy_eV": 1.15, "mean_phonon_energy_meV": 90, "huang_rhys_factor": 12.8, "classical_barrier_to_nonradiative_capture_eV": 1.14, "emission_peak_if_radiative_eV": 2.29, "emission_width_at_300_K_eV": 0.78}}}}, "formation_energy_from_the_elements_in_mid_gap": {"about": "The guest comes from its element at 0 K, and any atom that it replaces returns to its own, so no compound limits their chemical potentials. The Fermi level is in the middle of HSE06's gap, and each method has its own lowest charge there. The elements have r²SCAN's structures and magnetic orders in each method, but for weak moments and moves worth under 0.05 eV, and any change that r²SCAN found in a larger supercell is added in each. Unless it's noted otherwise, the r²SCAN and rev-vdW-DF2 values are VASP's, shifted by our DFT code's difference from it on single points in r²SCAN. The HSE06 value comes from the same code and supercells as its levels, with no dispersion forces. The rev-vdW-DF2 value comes from single points in VASP on r²SCAN's structures and spins, at each charge within 0.5 eV of the lowest in r²SCAN. HSE06's and rev-vdW-DF2's formation energies haven't been checked against measurements. The charge in mid-gap is +1 in r²SCAN, 0 in HSE06, +1 in rev-vdW-DF2. HSE06's value rests on elemental V, and a hybrid is poorly suited to a metal with partly filled d bands. The shift of VASP's values is 0.24 eV downwards.", "r²SCAN": {"program": "VASP, shifted towards our DFT code", "charge": 1, "energy_eV": 1.51}, "HSE06": {"program": "our DFT code", "charge": 0, "energy_eV": 1.09, "by_charge_with_fermi_level_at_valence_band_top_eV": {"+2": -3.27, "+1": -1.64, "0": 1.09, "−1": 5.38}}, "rev-vdW-DF2": {"program": "VASP, shifted towards our DFT code", "charge": 1, "energy_eV": 1.83}, "agreement": {"on_the_sign": "they agree", "spread_eV": 0.74, "spread_as_percent_of_the_mean_size": 50}}, "explaining_quantities": {"about": "These are for the first supercell, and the charges that came out stable, except those whose energy is only an estimate. Each functional relaxes from the last one's structure, and stops once it's predicted to gain under 8 meV more (16 in r²SCAN, after its first step), so distances may be a few hundredths of an Å off its own minimum, or still the last one's. One k-point can split bonds that should be equal, by as much as 6% for a soft centre in a narrow gap, and so a splitting of that size doesn't show a real distortion. A guest's move off its site may be false too. Orbitals are Kohn–Sham ones at the supercell's one k-point, which misses the band edges, and count from that functional's own valence-band top with no correction for the cell's charge, so they aren't transition levels. The nearest atoms needn't all be bonded.", "host_band_edges_on_r²SCAN's_structure_with_the_mean_potentials_aligned": {"r²SCAN": {"valence_band_top_eV": 0.0, "conduction_band_bottom_eV": 4.39}, "HSE06": {"valence_band_top_eV": -0.78, "conduction_band_bottom_eV": 4.54}}, "host_static_permittivity_in_r²SCAN_principal_values": [26.1, 26.1, 29.2], "r²SCAN": {"moments_and_shares": "within VASP's atomic spheres", "nearest_atoms_of_the_replaced_atom_Å": {"O": [1.9, 1.9, 1.9, 1.9, 1.9, 1.9]}, "by_charge": {"+2": {"nearest_atoms_Å": {"O": [1.87, 1.88, 1.88, 1.88, 1.88, 1.88]}, "guest_off_its_site_Å": 0.01, "largest_move_of_a_host_atom_Å": 0.09, "the_cell's_moment_μB": 0, "highest_filled_orbital": {"eV": -0.11, "percent_on_the_guest": 0}, "lowest_empty_orbital": {"eV": 1.73, "percent_on_the_guest": 80}}, "+1": {"nearest_atoms_Å": {"O": [1.88, 1.89, 1.94, 1.94, 1.94, 1.94]}, "guest_off_its_site_Å": 0.0, "largest_move_of_a_host_atom_Å": 0.06, "the_cell's_moment_μB": 1, "moment_on_the_guest_μB": 0.93, "highest_filled_orbital": {"eV": 1.51, "percent_on_the_guest": 78}, "lowest_empty_orbital": {"eV": 2.31, "percent_on_the_guest": 82}}, "0": {"nearest_atoms_Å": {"O": [1.97, 1.97, 1.97, 1.97, 1.99, 1.99]}, "guest_off_its_site_Å": 0.0, "largest_move_of_a_host_atom_Å": 0.1, "the_cell's_moment_μB": 2, "moment_on_the_guest_μB": 1.74, "highest_filled_orbital": {"eV": 2.4, "percent_on_the_guest": 82}, "lowest_empty_orbital": {"eV": 3.3, "percent_on_the_guest": 84}}, "-1": {"nearest_atoms_Å": {"O": [2.03, 2.03, 2.03, 2.03, 2.03, 2.03]}, "guest_off_its_site_Å": 0.0, "largest_move_of_a_host_atom_Å": 0.14, "the_cell's_moment_μB": 3, "moment_on_the_guest_μB": 2.4, "highest_filled_orbital": {"eV": 3.56, "percent_on_the_guest": 82}, "lowest_empty_orbital": {"eV": 4.8, "percent_on_the_guest": 0}}}}, "HSE06": {"moments_and_shares": "Hirshfeld's and Voronoi's, in our DFT code", "nearest_atoms_of_the_replaced_atom_Å": {"O": [1.9, 1.9, 1.91, 1.91, 1.91, 1.91]}, "by_charge": {"+2": {"nearest_atoms_Å": {"O": [1.86, 1.86, 1.86, 1.86, 1.86, 1.86]}, "guest_off_its_site_Å": 0.0, "largest_move_of_a_host_atom_Å": 0.09, "the_cell's_moment_μB": 0, "highest_filled_orbital": {"eV": -0.11, "percent_on_the_guest": 0}, "lowest_empty_orbital": {"eV": 3.07, "percent_on_the_guest": 70}}, "+1": {"nearest_atoms_Å": {"O": [1.87, 1.87, 1.93, 1.93, 1.93, 1.93]}, "guest_off_its_site_Å": 0.0, "largest_move_of_a_host_atom_Å": 0.06, "the_cell's_moment_μB": 1, "moment_on_the_guest_μB": 0.89, "highest_filled_orbital": {"eV": 0.75, "percent_on_the_guest": 59}, "lowest_empty_orbital": {"eV": 3.83, "percent_on_the_guest": 72}}, "0": {"nearest_atoms_Å": {"O": [1.96, 1.96, 1.96, 1.96, 1.98, 1.98]}, "guest_off_its_site_Å": 0.0, "largest_move_of_a_host_atom_Å": 0.09, "the_cell's_moment_μB": 2, "moment_on_the_guest_μB": 1.69, "highest_filled_orbital": {"eV": 1.93, "percent_on_the_guest": 69}, "lowest_empty_orbital": {"eV": 5.11, "percent_on_the_guest": 71}}, "-1": {"nearest_atoms_Å": {"O": [2.03, 2.03, 2.03, 2.03, 2.03, 2.03]}, "guest_off_its_site_Å": 0.0, "largest_move_of_a_host_atom_Å": 0.14, "the_cell's_moment_μB": 3, "moment_on_the_guest_μB": 2.4, "highest_filled_orbital": {"eV": 3.52, "percent_on_the_guest": 74}, "lowest_empty_orbital": {"eV": 5.99, "percent_on_the_guest": 0}}}}, "DD-RSH-CAM": {"moments_and_shares": "Hirshfeld's and Voronoi's, in our DFT code", "nearest_atoms_of_the_replaced_atom_Å": {"O": [1.9, 1.9, 1.9, 1.9, 1.91, 1.91]}, "by_charge": {"+2": {"nearest_atoms_Å": {"O": [1.85, 1.85, 1.85, 1.85, 1.85, 1.85]}, "guest_off_its_site_Å": 0.0, "largest_move_of_a_host_atom_Å": 0.08, "the_cell's_moment_μB": 0, "highest_filled_orbital": {"eV": -0.12, "percent_on_the_guest": 0}, "lowest_empty_orbital": {"eV": 4.37, "percent_on_the_guest": 70}}, "+1": {"nearest_atoms_Å": {"O": [1.86, 1.86, 1.93, 1.93, 1.93, 1.93]}, "guest_off_its_site_Å": 0.0, "largest_move_of_a_host_atom_Å": 0.06, "the_cell's_moment_μB": 1, "moment_on_the_guest_μB": 0.91, "highest_filled_orbital": {"eV": -0.06, "percent_on_the_guest": 34}, "lowest_empty_orbital": {"eV": 5.27, "percent_on_the_guest": 72}}, "0": {"nearest_atoms_Å": {"O": [1.97, 1.97, 1.97, 1.97, 1.98, 1.98]}, "guest_off_its_site_Å": 0.0, "largest_move_of_a_host_atom_Å": 0.09, "the_cell's_moment_μB": 2, "moment_on_the_guest_μB": 1.73, "highest_filled_orbital": {"eV": 1.09, "percent_on_the_guest": 61}, "lowest_empty_orbital": {"eV": 6.73, "percent_on_the_guest": 63}}, "-1": {"nearest_atoms_Å": {"O": [2.04, 2.04, 2.04, 2.04, 2.04, 2.04]}, "guest_off_its_site_Å": 0.0, "largest_move_of_a_host_atom_Å": 0.16, "the_cell's_moment_μB": 3, "moment_on_the_guest_μB": 2.48, "highest_filled_orbital": {"eV": 3.16, "percent_on_the_guest": 75}, "lowest_empty_orbital": {"eV": 7.03, "percent_on_the_guest": 0}}}}}, "structure": {"host": {"relaxed_in": "r²SCAN", "relaxed_by": "our DFT code", "cell": {"a": 5.369, "c": 13.111}, "sites": [["La", "6a", 0, 0, 0.25], ["Al", "6b", 0, 0, 0], ["O", "18e", 0.47, 0, 0.25]], "starting_structure": "a measured one from the Crystallography Open Database"}, "defect_in_r²SCAN": {"supercell_vectors_Å": [[-5.369, 3.1, 8.74], [-5.369, -3.1, -8.74], [0.0, -6.199, 8.74]], "the_16_nearest_atoms_from_the_guest_by_charge_Å": {"+2": [["O", -0.17, -1.53, -1.07], ["O", 1.41, 0.62, -1.08], ["O", -1.24, 0.91, -1.07], ["O", 1.24, -0.9, 1.08], ["O", -1.4, -0.61, 1.09], ["O", 0.17, 1.53, 1.08], ["La", 0.0, -0.01, -3.33], ["La", 0.0, 0.0, 3.35], ["La", -2.75, -1.57, -1.11], ["La", 0.0, -3.16, 1.12], ["La", 2.74, -1.59, -1.11], ["La", 0.01, 3.18, -1.11], ["La", -2.74, 1.6, 1.12], ["La", 2.76, 1.58, 1.13], ["Al", 0.0, -3.13, -2.2], ["Al", -2.71, -1.56, 2.21]], "+1": [["O", -1.25, 0.92, -1.08], ["O", 1.24, -0.91, 1.08], ["O", -0.19, -1.59, -1.09], ["O", 0.2, 1.59, 1.09], ["O", -1.46, -0.6, 1.14], ["O", 1.46, 0.61, -1.13], ["La", 0.01, 0.01, -3.31], ["La", -0.01, 0.0, 3.32], ["La", -2.72, -1.57, -1.1], ["La", 2.73, 1.57, 1.1], ["La", 0.02, 3.15, -1.1], ["La", 2.72, -1.57, -1.11], ["La", -2.72, 1.58, 1.11], ["La", -0.01, -3.16, 1.1], ["Al", -2.7, 1.56, -2.2], ["Al", 2.7, -1.56, 2.2]], "0": [["O", 1.48, 0.62, -1.14], ["O", -1.48, -0.61, 1.14], ["O", -1.28, 0.99, -1.12], ["O", 1.29, -0.98, 1.12], ["O", -0.22, -1.63, -1.12], ["O", 0.22, 1.63, 1.12], ["La", 0.0, -0.01, -3.27], ["La", 0.0, 0.01, 3.27], ["La", -2.69, -1.55, -1.09], ["La", 2.69, 1.56, 1.09], ["La", 2.69, -1.56, -1.09], ["La", -2.7, 1.56, 1.09], ["La", 0.0, 3.14, -1.09], ["La", 0.0, -3.14, 1.09], ["Al", 2.7, -1.56, 2.2], ["Al", -2.7, 1.56, -2.2]], "-1": [["O", 1.54, 0.62, -1.17], ["O", -1.54, -0.62, 1.18], ["O", -1.32, 1.02, -1.16], ["O", 1.32, -1.02, 1.15], ["O", -0.23, -1.66, -1.15], ["O", 0.23, 1.66, 1.15], ["La", 0.0, 0.0, 3.23], ["La", 0.0, -0.01, -3.23], ["La", 2.67, 1.54, 1.08], ["La", -2.67, -1.54, -1.08], ["La", -2.67, 1.54, 1.07], ["La", 2.67, -1.54, -1.07], ["La", 0.01, -3.09, 1.08], ["La", -0.01, 3.09, -1.08], ["Al", -2.71, -1.57, 2.21], ["Al", 2.71, 1.57, -2.21]]}}}, "notes": {"on all the methods": ["Charges from +2 to −2 were calculated, in a supercell of 80 atoms whose images lie 10.7 Å apart. There, at one mean-value k-point, away from Γ, VASP relaxed 40 defect structures with PBEsol, and then, with r²SCAN, the best at each charge that the defect held. A relaxation stops, often at its first step in the second functional, once it is predicted to gain under 4 meV more in the first or 8 meV in the second (16 after its first step), and that gain is counted. One that runs out of steps may have up to 50 meV left. The size correction (after Kumagai and Oba) uses a static permittivity of 26 to 29 by axis. Of the structures in PBEsol, 16 began from random distortions, at charges of +2, +1, 0 and −1. Where PBEsol left other forms near the best there, the lowest few were relaxed in r²SCAN too. That stage found no clearly lower state that is counted. Since the first supercell's size can decide between close structures, four more of them, at charges of +1, 0 and −1, were relaxed in r²SCAN in a larger one too. No clearly lower state came of that.", "Only the nearest neighbours are listed, so longer bonds may be left out.", "Every value leaves out spin–orbit coupling, which in r²SCAN hardly changes the host's gap.", "The host was relaxed with its symmetry kept. On a coarser k-mesh that both codes took, VASP's gap with the supercell's PAW files differs from our DFT code's in HSE06 by +0.005 eV (+0.1%), and in DD-RSH-CAM by +0.012 eV (+0.2%).", "DD-RSH-CAM's share of exact exchange comes from the electronic permittivity in r²SCAN, and wasn't made self-consistent. Fitted to the screening in the random-phase approximation on r²SCAN's bands, its inverse range is 1.53 Å⁻¹.", "The search can still miss a lower structure. In 91 settled defects of a random sample, twelve further random starting structures at each charge that they held lowered the least energy at some Fermi level by over 0.1 eV in 11, in r²SCAN's first supercell. The median of those falls was 0.4 eV (17% of the gap), and the largest 1.9 eV. Counting unstable charges too, 27 of 424 states fell by over 0.1 eV. This record's values include no such further random structures.", "To scale any error here, 0.1 eV is 1.9% of this crystal's gap in HSE06. The tests and other runs of ours that the methods' notes cite mostly used earlier builds of the programs."], "on r²SCAN": ["Aligned by the mean electrostatic potential, HSE06's valence-band top lies 0.78 eV below r²SCAN's, and its conduction-band bottom 0.14 eV above r²SCAN's, whose gap is 4.39 eV with the supercell's settings. Unless it is said below, a deep level stays put while those edges move, so its depth changes by that edge's shift.", "With r²SCAN, VASP also relaxed the states that are stable or nearly so in a larger supercell, of 200 atoms whose images lie 14.2 Å apart, and corrected them likewise. That changed their energies by 0.00 eV at +2, 0.00 eV at +1, 0.00 eV at 0 and −0.03 eV at −1. The results include those changes, while the structures and the relaxation that follows a capture are the first cell's. Any other charge takes the change of the nearest one that was repeated. Counting from the valence-band top, the first cell alone gave (+2/+1) at 2.15 eV; (+1/0) at 3.03 eV; (0/−1) at 4.26 eV.", "At a charge of +2, it has 6 O at 1.88 Å, where Al had 6 O at 1.90 Å. At a charge of +1, with one unpaired electron and 87% of the atoms' spin on one V, it has 6 O at 1.88 to 1.94 Å, where Al had 6 O at 1.90 Å. At a charge of 0, with two unpaired electrons and 94% of the atoms' spin on one V, it has 6 O at 1.98 Å, where Al had 6 O at 1.90 Å. At a charge of −1, with three unpaired electrons and 89% of the atoms' spin on one V, it has 6 O at 2.03 Å, where Al had 6 O at 1.90 Å.", "At a charge of 0 the defect can capture a hole from the valence-band top, which frees 3.03 eV. The atoms then move, by 1.5 amu^½ Å in mass-weighted distance, and give 0.91 eV to phonons, so the emission peaks at 2.11 eV. Of that relaxation, 0.39 eV is the correction for the cell's size, mostly for the ions' polarisation beyond it. The motion and its forces are only those within the cell. By the forces that set off that motion, the phonons' mean energy is 82 meV, and so the Huang–Rhys factor is 11. That makes the band 0.65 eV wide at half its height in the cold, and 0.67 eV at 300 K. The two states' parabolas cross 1.2 eV up, which is the classical barrier to capture without light. Any error in HSE06's gap passes into these energies. Stiff modes rule the phonons' mean energy, so the Huang–Rhys factor is a lower bound. This isn't the light of a transition within V's own d or f shells, which wasn't calculated. The hole is taken from its band's edge, though by this method it first traps itself in this crystal, by 0.36 eV, which would lower the zero-phonon line by as much. In our tests of an earlier version of this method in GaN, emission peaks were 0.15 to 0.9 eV too low, or 4 to 26% of its gap.", "Where V has a partly filled d or f shell, its levels are less sure, since r²SCAN misplaces such a shell. Much of the conduction-band bottom lies on La, whose 4f levels r²SCAN misplaces, so the defect's levels are less sure than usual.", "No formation energy is given at a charge of −2, where the spin that lay lowest in PBEsol had some of its charge in a band, so that the one that was kept may be an excited state.", "O₂ is taken as no richer than at 1000 K and 1 bar, and all else is at 0 K. With the Fermi level less than 2.74 eV above the valence-band top, or less than 0.81 eV below the conduction-band bottom, its energy is below zero, so it would form until it had pushed the Fermi level back.", "HSE06 often makes so wide a gap too narrow, by a few tenths of an eV or, in the widest, by over 2 eV, so levels may lie further from one edge or both than is given, and one just inside the true gap may be missed. The edges' error also passes into the formation energies of charged states, and of those with a shallow or localised carrier.", "The chemical potentials rest on energies at 0 K in r²SCAN, by our DFT code, of the elements, the host and any competing phases, each relaxed within its symmetry and searched for lower magnetic states in small cells. Those phases were picked from lists of known and predicted crystals by earlier calculations and learned potentials' estimates, so one may have been missed. Unmeasured cells that seem to be only the host with a little of the guest weren't counted.", "The formation energy depends only on the difference between the two chemical potentials, and other pairs may give the same."], "on HSE06": ["Our DFT code then relaxed the perfect cell and six of the defect's structures in HSE06, on the same lattice. The perfect cell's atoms moved by up to 0.03 Å, which gained 0.03 eV, and the defect's structures were given the same moves beforehand. The valence-band top and the gap of 5.48 eV are HSE06's by our DFT code for the crystal's own cell, whose atoms were relaxed likewise, but on a k-mesh and with its symmetry kept. That widened the gap by 0.16 eV.", "At each structure's end our DFT code searched for a lower electronic state, with the net spin free. The atoms were held in that search, so it can miss a state that is lower only once they have moved. At a charge of −2 it found a state 2.01 eV lower, with a net moment of 2.0 μB, which isn't counted, since a carrier is in a band or a wide orbital there, which gains too much by exchange with itself in so small a cell.", "With r²SCAN, VASP also relaxed the states that are stable or nearly so in a larger supercell, of 200 atoms whose images lie 14.2 Å apart, and corrected them likewise. That changed their energies by 0.00 eV at +2, 0.00 eV at +1, 0.00 eV at 0 and −0.03 eV at −1. HSE06 wasn't run in that cell, and its energies at those charges are given the same changes. Any other charge takes the change of the nearest one that was repeated.", "As the Fermi level rises through the gap, the defect's charge goes from +2 to +1, then 0, then −1. (+2/+1) lies 1.62 eV above the valence-band top and 3.85 eV below the conduction-band bottom. (+1/0) lies 2.73 eV above the valence-band top and 2.75 eV below the conduction-band bottom. (0/−1) lies 4.29 eV above the valence-band top and 1.19 eV below the conduction-band bottom.", "Counting from the valence-band top, the study from r²SCAN's energies, in HSE06's gap of 5.32 eV on r²SCAN's structure, has (+2/+1) at 2.15 eV; (+1/0) at 3.03 eV; (0/−1) at 4.22 eV.", "At a charge of +2, it has 6 O at 1.86 Å, where Al had 6 O at 1.91 Å. At a charge of +1, with one unpaired electron and 82% of the atoms' spin on one V, it has 6 O at 1.87 to 1.93 Å, where Al had 6 O at 1.91 Å. At a charge of 0, with two unpaired electrons and 85% of the atoms' spin on one V, it has 6 O at 1.97 Å, where Al had 6 O at 1.91 Å. At a charge of −1, with three unpaired electrons and 80% of the atoms' spin on one V, it has 6 O at 2.03 Å, where Al had 6 O at 1.91 Å.", "The defect's own relaxation in HSE06 gained 0.07 eV at +2, 0.04 eV at +1, 0.02 eV at 0, 0.02 eV at −1 and 0.05 eV at −2.", "At a charge of +1 the defect can capture an electron from the conduction-band bottom, which frees 2.75 eV. The atoms then move, by 1.5 amu^½ Å in mass-weighted distance, and give 1.02 eV to phonons, so the emission peaks at 1.73 eV. Of that relaxation, 0.41 eV is the correction for the cell's size, mostly for the ions' polarisation beyond it. The motion and its forces are only those within the cell. By the forces that set off that motion, the phonons' mean energy is 88 meV, and so the Huang–Rhys factor is 12. That makes the band 0.70 eV wide at half its height in the cold, and 0.73 eV at 300 K. The two states' parabolas cross 0.74 eV up, which is the classical barrier to capture without light. Any error in HSE06's gap passes into these energies. Stiff modes rule the phonons' mean energy, so the Huang–Rhys factor is a lower bound. This isn't the light of a transition within V's own d or f shells, which wasn't calculated. This hybrid's light, as it's calculated here, wasn't checked against measurement.", "Where V has a partly filled d or f shell, its levels are less sure, since its starting structures and spins come from semilocal functionals, and a hybrid too can misplace such a shell. Much of the conduction-band bottom lies on La, whose 4f levels r²SCAN misplaces, so the defect's levels are less sure than usual.", "HSE06 often makes so wide a gap too narrow, by a few tenths of an eV or, in the widest, by over 2 eV, so levels may lie further from one edge or both than is given, and one just inside the true gap may be missed."], "on DD-RSH-CAM": ["Our DFT code then relaxed the perfect cell and six of the defect's structures in DD-RSH-CAM, on the same lattice. The perfect cell's atoms moved by up to 0.02 Å, which gained 0.02 eV, and the defect's structures were given the same moves beforehand. The valence-band top and the gap of 6.42 eV are DD-RSH-CAM's by our DFT code for the crystal's own cell, whose atoms were relaxed likewise, but on a k-mesh and with its symmetry kept. That widened the gap by 0.10 eV. DD-RSH-CAM's share of exact exchange falls from 100% at short range to 23% at long range, which is the inverse of the crystal's electronic permittivity, and is half way between at 0.3 Å.", "At each structure's end our DFT code searched for a lower electronic state, with the net spin free. The atoms were held in that search, so it can miss a state that is lower only once they have moved. At a charge of −2 it found a state 2.32 eV lower, with a net moment of 2.0 μB, which isn't counted, since a carrier is in a band or a wide orbital there, which gains too much by exchange with itself in so small a cell.", "With r²SCAN, VASP also relaxed the states that are stable or nearly so in a larger supercell, of 200 atoms whose images lie 14.2 Å apart, and corrected them likewise. That changed their energies by 0.00 eV at +2, 0.00 eV at +1, 0.00 eV at 0 and −0.03 eV at −1. DD-RSH-CAM wasn't run in that cell, and its energies at those charges are given the same changes. Any other charge takes the change of the nearest one that was repeated.", "As the Fermi level rises through the gap, the defect's charge goes from +2 to +1, then 0, then −1. (+2/+1) lies 1.68 eV above the valence-band top and 4.74 eV below the conduction-band bottom. (+1/0) lies 2.98 eV above the valence-band top and 3.44 eV below the conduction-band bottom. (0/−1) lies 4.99 eV above the valence-band top and 1.43 eV below the conduction-band bottom.", "Counting from the valence-band top, the study from r²SCAN's energies, in HSE06's gap of 5.3 eV, has (+2/+1) at 2.15 eV; (+1/0) at 3.03 eV; (0/−1) at 4.22 eV. That puts (+2/+1) 3.17 eV, (+1/0) 2.29 eV and (0/−1) 1.10 eV below HSE06's conduction-band bottom.", "At a charge of +2, it has 6 O at 1.85 Å, where Al had 6 O at 1.90 Å. At a charge of +1, with one unpaired electron and 83% of the atoms' spin on one V, it has 6 O at 1.86 to 1.93 Å, where Al had 6 O at 1.90 Å. At a charge of 0, with two unpaired electrons and 87% of the atoms' spin on one V, it has 6 O at 1.97 Å, where Al had 6 O at 1.90 Å. At a charge of −1, with three unpaired electrons and 83% of the atoms' spin on one V, it has 6 O at 2.04 Å, where Al had 6 O at 1.90 Å.", "The defect's own relaxation in DD-RSH-CAM gained 0.13 eV at +2, 0.07 eV at +1, 0.02 eV at 0, 0.03 eV at −1 and 0.19 eV at −2.", "At a charge of +1 the defect can capture an electron from the conduction-band bottom, which frees 3.44 eV. The atoms then move, by 1.6 amu^½ Å in mass-weighted distance, and give 1.15 eV to phonons, so the emission peaks at 2.29 eV. Of that relaxation, 0.42 eV is the correction for the cell's size, mostly for the ions' polarisation beyond it. The motion and its forces are only those within the cell. By the forces that set off that motion, the phonons' mean energy is 90 meV, and so the Huang–Rhys factor is 13. That makes the band 0.76 eV wide at half its height in the cold, and 0.78 eV at 300 K. The two states' parabolas cross 1.1 eV up, which is the classical barrier to capture without light. Any error in DD-RSH-CAM's gap passes into these energies. Stiff modes rule the phonons' mean energy, so the Huang–Rhys factor is a lower bound. This isn't the light of a transition within V's own d or f shells, which wasn't calculated. This hybrid's light, as it's calculated here, wasn't checked against measurement.", "Where V has a partly filled d or f shell, its levels are less sure, since its starting structures and spins come from semilocal functionals, and a hybrid too can misplace such a shell. Much of the conduction-band bottom lies on La, whose 4f levels r²SCAN misplaces, so the defect's levels are less sure than usual.", "In our tests on oxides of Zn, Cd or main-group metals, DD-RSH-CAM's gap was usually wider than the measured one, in nine of them by 0.7 eV on average. So this gap may be too wide, and levels may lie nearer one edge or both than is given."]}, "run_times": ["HSE06 single point, with a search for lower states, in our DFT code, 2 runs (80 atoms): 240 to 1,079 s each on 8 vCPUs (AMD EPYC).", "HSE06 relaxation, with a search for lower states, in our DFT code, 7 runs (80 atoms): 300 to 4,430 s each on 8 vCPUs (AMD EPYC, Intel Xeon).", "HSE06 band edges of the host in our DFT code (10 atoms): 9 s on 16 vCPUs (AMD EPYC).", "HSE06 relaxation of the host's own cell in our DFT code (10 atoms): 35 s on 8 vCPUs (Intel Xeon).", "HSE06 band edges of the host in our DFT code (10 atoms): 36 s on 8 vCPUs (Intel Xeon).", "DD-RSH-CAM single point, with a search for lower states, in our DFT code, 2 runs (80 atoms): 349 to 5,573 s each on 8 vCPUs (AMD EPYC, Intel Xeon).", "DD-RSH-CAM relaxation, with a search for lower states, in our DFT code, 7 runs (80 atoms): 354 to 3,930 s each on 8 vCPUs (AMD EPYC, Intel Xeon).", "DD-RSH-CAM band edges of the host in our DFT code (10 atoms): 19 s on 16 vCPUs (AMD EPYC).", "DD-RSH-CAM relaxation of the host's own cell in our DFT code (10 atoms): 54 s on 8 vCPUs (Intel Xeon).", "DD-RSH-CAM band edges of the host in our DFT code (10 atoms): 38 s on 8 vCPUs (AMD EPYC).", "HSE06 single point of a reference in our DFT code, 2 runs (1 atoms): 11 to 21 s each on 8 vCPUs (AMD EPYC).", "r²SCAN single point, with a search for lower states, in our DFT code, 5 runs (80 atoms): 42 to 297 s each on 8 vCPUs (AMD EPYC).", "r²SCAN single point of a reference in our DFT code, 2 runs (1 atoms): 3 s each on 8 vCPUs (AMD EPYC).", "G₀W₀ of the host in our DFT code (10 atoms): 23 s on 16 vCPUs (Intel Xeon).", "G₀W₀ of a doped supercell in our DFT code (80 atoms): 327 s on 16 vCPUs (Intel Xeon)."]}